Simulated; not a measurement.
{"formula": "Ti2Fe2IrPtGa2", "space_group": "P-4m2", "property": "altermagnetism and spin splitting", "method": {"name": "r²SCAN", "program": "dft", "known_error": "Its classing of a given order agreed with a second analysis for all 137 antiferromagnets in our tests, so it is as sure as the calculated order and structure."}, "notes": ["The values leave out spin–orbit coupling.", "The remaining notes are on the crystal's structure and ground state.", "r²SCAN puts the magnetic metals Cr, Fe and Co too low in energy beside many of their compounds, so one that has been made can seem unstable, most of all where that element is among its competing phases.", "r²SCAN can give a metal moments that are too large, or that the real one lacks, and can choose the wrong order."], "caution": "The crystal's structure or ground state is in some doubt; see the notes after the results.", "values": {"is_altermagnet": false, "largest_spin_moment_within_a_sphere_μB": 2.15}, "structure": {"cell": {"a": 4.234, "c": 6.121}, "sites": [["Ti", "2g", 0, 0.5, 0.2451], ["Fe", "1a", 0, 0, 0], ["Fe", "1c", 0.5, 0.5, 0.5], ["Ir", "1b", 0.5, 0.5, 0], ["Pt", "1d", 0, 0, 0.5], ["Ga", "2g", 0, 0.5, 0.751]], "relaxed_in": "r²SCAN", "starting_structure": "a calculated one from the Open Quantum Materials Database"}, "ground_state": {"method": "r²SCAN", "program": "dft", "energy_above_hull_meV_per_atom": 56, "magnetic_order": "antiferromagnetic"}, "notes_on_the_results": {"notes": ["In the calculated order, spins are opposed in half of the Fe1–Fe1 pairs at 4.23 Å and in all of the Fe2–Fe2 pairs at 4.23 Å. An element's sites are numbered as they come in the structure. The real crystal's pattern can be another.", "It isn't an altermagnet, since a translation takes one spin's atoms to the other's, which makes the two spins' bands the same at every k-point. None of the orders that were searched is one.", "The remaining notes are on the crystal's structure and ground state.", "In its magnetic order, a distortion shifts atoms by up to 0.02 Å, which is averaged out in the structure that is given."]}}